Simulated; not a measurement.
{"formula": "Ti4ON3", "space_group": "Pm-3m", "property": "dilute substitutional solute", "of": {"solute": "Te"}, "method": {"name": "r²SCAN supercell, relaxed in a fixed cell and corrected for its strain", "program": "dft", "known_error": "In pure non-magnetic metals, plain r²SCAN missed 22 measured heats of solution by 0.13 eV on average and up to 0.5, 32 changes of volume by 0.6 Å³ and up to 3.8, with transition metals' the worst, and 18 bindings with a vacancy by 0.07 eV and up to 0.2, and all three heats at saturation were 0.3 to 0.7 eV too high; no compound was checked."}, "notes": ["One atom of Te took the place of one of N or O or Ti in a supercell of 72 atoms that repeats every 9.5 Å, and the atoms were relaxed in the fixed cell. Each of four unlike sites was calculated.", "No site between the atoms was calculated. Each relaxation kept its starting symmetry, so a lower form with less would have been missed. Zero-point motion and the entropy of vibrations are left out.", "An element's sites are numbered in the order in which the structure lists them."], "caution": "Some of these results are doubtful; see the notes after them.", "structure": {"cell": {"a": 4.238}, "sites": [["Ti", "1a", 0, 0, 0], ["Ti", "3c", 0, 0.5, 0.5], ["O", "1b", 0.5, 0.5, 0.5], ["N", "3d", 0.5, 0, 0]], "relaxed_in": "r²SCAN", "starting_structure": "an ordered model of a disordered alloy, made by putting other elements into a structure from the Materials Project or the Crystallography Open Database and relaxing it with the learned potential PET-OMat"}, "values": {"replaces": "N", "heat_of_solution_from_its_element_eV": 6.66, "chemical_potential_of_the_replaced_atom_for_that_heat_from_its_element_eV": -2.92, "heat_of_solution_at_saturation_eV": 7.44, "change_of_volume_Å3_per_solute_atom": 23.5}, "ground_state": {"method": "r²SCAN", "program": "dft", "energy_above_hull_meV_per_atom": 59, "magnetic_order": "none"}, "notes_on_the_results": {"notes": ["Its heat of solution on N is 6.66 eV, counted from trigonal Te (space group P3_121). That is for the growth of the host that favours the solute most, with a chemical potential, counted from the element at 0 K, of −2.92 eV for N, in equilibrium with solid TiO from the Materials Project and solid Ti₆N₅ from Alexandria. It would be 7.34 eV on O, 8.46 eV on Ti2 and 9.05 eV on Ti1, in the growth that favours each. So those differences aren't site preferences. In a growth in which the host is poorest in N, the Te prefers the site of N to that of O by 0.68 eV. In a growth in which the host is poorest in O, the Te prefers the site of N to that of O by 0.68 eV. In a growth in which the host is poorest in Ti, the Te prefers the site of N to that of O by 0.68 eV. At saturation the heat on N is 7.44 eV, with chemical potentials, counted from the elements at 0 K, of −0.79 eV for Te and −2.92 eV for N, in equilibrium with solid TiO from the Materials Project, solid Ti₅Te₈ from the Materials Project and solid Ti₆N₅ from Alexandria. That heat depends on how stable solid Ti₆N₅ really is, for which only a predicted structure was used. The higher that is, the less dissolves. The host lies 59 meV per atom above its competing phases, which set the chemical potentials. Its own atoms' are on average that much higher, and one element's may be several times that, which would shift the heats.", "Relaxing moves the nearest atoms: 6 Ti by 0.35 Å outwards on average. By the cell's stress and the host's bulk modulus, each atom of Te would swell the crystal by 23.5 Å³, or 247% of a mean atom's volume. For the fixed cell's strain, 0.46 eV has been taken off its energy there. For so large a misfit, larger cells changed the heats by up to 0.2 eV in our tests. No moment was put on the solute."]}, "run_times": {"this_property": ["Choice of a supercell: 2 s on 16 vCPUs (Intel Xeon).", "r²SCAN single point, 11 runs: from 21 s (8 atoms, 1,944 k-points) to 3.2 min (72 atoms, 6×6×6 k-mesh) on 16 vCPUs (AMD EPYC), summing to 13 min.", "r²SCAN relaxation in a fixed cell, 8 runs (72 atoms, 3×3×3 k-mesh): from 20 s (4 steps) to 74 s (8 steps) on 16 vCPUs (AMD EPYC), summing to 5.7 min.", "Together these used 5.1 vCPU-hours.", "Its runs, timed or not, include those on the perfect crystal, but not any shared ones behind its elements' energies and its competing phases."]}}